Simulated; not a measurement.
{"formula": "Na2UO2(P2O7)", "space_group": "Pna2_1", "property": "point defect", "of": {"defect": "interstitial O"}, "method": {"name": "HSE06 supercell at one k-point, with the atoms held where r²SCAN left them after a search in PBEsol, and corrected for its size", "program": "VASP 6.6.1, with our DFT code for the band gap and the permittivities, and pydefect 0.10.1 for the correction"}, "notes": ["Charges from +2 to −2 were calculated, in a supercell of 112 atoms whose images lie 10.7 Å apart. There, at one mean-value k-point, away from Γ, VASP relaxed 17 defect structures with PBEsol, and then, with r²SCAN, the best at each charge that the defect held. A relaxation stops, often at its first step in the second functional, once it is predicted to gain under 4 meV more in the first or 8 meV in the second, and that gain is counted. One that runs out of steps may have up to 50 meV left. The size correction (after Kumagai and Oba) uses a static permittivity of 6.5 to 11.9 by axis.", "Only its likeliest places were calculated, so a lower one may have been missed.", "The remaining notes are on the crystal's structure and ground state.", "Where empty 5f levels set the gap, that in r²SCAN can be far narrower than a hybrid functional's, and we haven't tested it against measurement.", "With spin–orbit coupling a gap in r²SCAN is usually too narrow, so it needn't be nearer the real one than the gap without."], "caution": "Some of these results are doubtful; see the notes after them.", "structure": {"cell": {"a": 13.317, "b": 8.089, "c": 6.976}, "sites": [["Na", "4a", 0.0327, 0.017, 0], ["Na", "4a", 0.1643, 0.265, 0.2672], ["U", "4a", 0.2001, 0.7507, 0.2601], ["P", "4a", 0.0767, 0.3421, 0.7604], ["P", "4a", 0.0972, 0.7113, 0.7601], ["O", "4a", 0.0109, 0.8308, 0.7567], ["O", "4a", 0.0214, 0.7533, 0.2515], ["O", "4a", 0.0437, 0.5314, 0.7764], ["O", "4a", 0.14, 0.2915, 0.9337], ["O", "4a", 0.1447, 0.3164, 0.5882], ["O", "4a", 0.1762, 0.9697, 0.264], ["O", "4a", 0.1613, 0.7121, 0.5798], ["O", "4a", 0.1639, 0.7334, 0.9357], ["O", "4a", 0.2247, 0.5343, 0.2505]], "relaxed_in": "r²SCAN", "starting_structure": "a measured one from the Crystallography Open Database"}, "values": {"stable_charges": null, "transition_levels": null}, "ground_state": {"method": "r²SCAN", "program": "our DFT code", "energy_above_hull_meV_per_atom": 0, "magnetic_order": "none"}, "notes_on_the_results": {"notes": ["VASP then ran HSE06 on five of the defect's structures and on the perfect cell, with the atoms held. Those are the states that were stable in r²SCAN or might become so, and the hybrid hasn't tested any other charge. The valence-band top is the perfect cell's highest level, moved by r²SCAN's step from its k-point to the true top, and the gap of 4.3 eV is HSE06's by our DFT code. These values leave out spin–orbit coupling, which narrows the ground state's gap by 0.26 eV.", "Its levels in HSE06 aren't settled, since not every run finished soundly.", "Counting from the valence-band top, the study from r²SCAN's energies, in the same gap, has (+1/0) at 1.33 eV; (0/−2) at 2.99 eV.", "These further numbers aren't settled. By HSE06's own states, at +1, 0, −1 and −2, (+1/0) lies 1.33 eV above the valence-band top, and (0/−2) lies 1.20 eV below the conduction-band bottom.", "The remaining notes are on the crystal's structure and ground state.", "The ground state's band edges weren't searched for again with spin–orbit coupling, so its gap with that may be too wide."], "on_the_method": {"known_error": "This sort of defect wasn't checked systematically, but donors' levels deeper than 0.1 eV were 0.3 eV from measured ones on average, and anion vacancies' 0.5 eV."}}, "run_times": {"this_property": ["Our DFT code, r²SCAN single point (56 atoms, 18 k-points): 14 s on 16 vCPUs (AMD EPYC).", "Our DFT code, HSE06 single point (56 atoms, 18 k-points): 4.5 min on 32 vCPUs (AMD EPYC).", "Our DFT code, r²SCAN single point with band energies (56 atoms, 32 k-points, bands at 4 k-points): 23 s on 16 vCPUs (AMD EPYC).", "Our DFT code, r²SCAN DFPT Γ-point phonons, permittivity and Born charges with their ground state (56 atoms, 24 k-points, 96-point k-mesh for the field's response in a reduced basis): 2.3 h on 16 vCPUs (AMD EPYC).", "pydefect, finite-size charge corrections, 19 runs: 2 to 4 s each on 4 vCPUs, summing to 44 s.", "Its runs, timed or not, include those on the perfect crystal, and the semilocal search for the defect's structures."]}}